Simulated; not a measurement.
{"formula": "CoNiPd3", "space_group": "P2_1/m", "property": "magnetic ground state among collinear orders", "method": {"name": "r²SCAN", "program": "dft", "known_error": "On metals of V to Ni other than oxides and halides in our tests, it told rightly whether a magnet has a net moment or is an antiferromagnet in 82 of 96, made strong magnets' net moments 14% too large on average, and gave moments to 13 of 22 that have no magnetic order. Its competing phases and elements may have used any of our builds. Put on one zero, their energies agreed within 0.13 meV per atom in nine of ten, but about one magnetic run in fifty ended in another state."}, "notes": ["The moments are spins alone, and a site's is that within a sphere whose radius is about 0.4 of its atom's shortest bond.", "A label such as Pd1 counts that element's sites, in the structure's order.", "Moments that are too large can reverse the polarisation's sign, as they do in iron.", "r²SCAN puts the magnetic metals Cr, Fe and Co too low in energy beside many of their compounds, so one that has been made can seem unstable, most of all where that element is among its competing phases.", "In our tests r²SCAN made most magnetic metals' net moments too large, a few by over half. A weak moment can be several times too large, and even a large one may not be real."], "caution": "Some of these results are doubtful; see the notes after them.", "structure": {"cell": {"a": 5.931, "b": 3.812, "c": 5.942, "beta": 90.58}, "sites": [["Co", "2e", 0.0503, 0.25, 0.3382], ["Ni", "2e", 0.8607, 0.25, 0.9577], ["Pd", "2e", 0.2302, 0.25, 0.7471], ["Pd", "2e", 0.4404, 0.25, 0.148], ["Pd", "2e", 0.67, 0.25, 0.5567]], "relaxed_in": "r²SCAN", "starting_structure": "a calculated one from the Alexandria database"}, "values": {"magnetic_order": "ferromagnetic", "kind_of_order_is_decided_in_this_method": true, "net_moment_μB_per_formula_unit": 3.89, "magnetisation_T": 0.68, "site_moments_μB": {"Co": 2.25, "Ni": 0.99, "Pd1": 0.29, "Pd2": 0.3, "Pd3": 0.29}, "spin_polarisation_at_fermi_level_percent": -71, "list_of_orders": [{"order": "parallel spins", "energy_meV_per_magnetic_atom": 0}, {"order": "spins opposed in none of the Co–Ni pairs at 2.51 Å, none of the Ni–Ni pairs at 2.57 Å, none of the Co–Co pairs at 2.78 Å, all of the Ni–Ni pairs at 4.72 Å and all of the Co–Ni pairs at 5.33 Å", "energy_meV_per_magnetic_atom": 25}, {"order": "spins opposed in none of the Co–Ni pairs at 2.51 Å, none of the Ni–Ni pairs at 2.57 Å, all of the Co–Co pairs at 2.78 Å, none of the Ni–Ni pairs at 4.72 Å and none of the Co–Ni pairs at 5.33 Å", "energy_meV_per_magnetic_atom": 68}, {"order": "spins opposed in all of the Co–Ni pairs at 2.51 Å, all of the Ni–Ni pairs at 2.57 Å, none of the Co–Co pairs at 2.78 Å, all of the Ni–Ni pairs at 4.72 Å and all of the Co–Ni pairs at 5.33 Å (0.6 μB on Ni)", "energy_meV_per_magnetic_atom": 104}]}, "ground_state": {"method": "r²SCAN", "program": "dft", "energy_above_hull_meV_per_atom": 34}, "notes_on_the_results": {"notes": ["By their coarse meshes of k-points, the list's energies can be several meV off.", "The polarisation is averaged over about 0.1 eV, and is negative since it favours the minority spin.", "This is the lowest state found from 25 collinear starts. The list's distances and energies, per Co or Ni atom, are from rougher runs with fewer k-points, on the structure relaxed from parallel spins. With the two compared states relaxed and with the full k-points, the best other state lies 23 meV per Co or Ni atom higher. The list leaves out further states, from +76 up."]}}